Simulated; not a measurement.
{"formula": "MoO3", "space_group": "Pna2_1", "property": "infrared spectrum", "method": {"name": "r²SCAN, from the harmonic vibrations at Γ and the Born charges", "program": "dft", "known_error": "In our tests of r²SCAN on 200 measured infrared and Raman lines of 41 crystals, half of the frequencies were within 1.6% and nine in ten within 7%, soft ones worst, but no intensity was compared with a measurement."}, "notes": ["By symmetry, the optical modes are 12A2, seen in Raman spectra alone; and 11A1 + 11B1 + 11B2, seen in both Raman and infrared spectra.", "Only a few kinds of bond are examined in naming a mode's motion, so it may also stretch others.", "The lines are at their harmonic, transverse frequencies. Stability away from Γ wasn't calculated. Intensities are areas, averaged over directions and for a mole of the formula as it's written. A relative one has the largest as 100, and is null where symmetry forbids the line. Brackets give the direction of the field that is absorbed. Only the main shares of the kinetic energy are given.", "The remaining notes are on the crystal's structure and ground state.", "The gap in r²SCAN is typically 20 to 30% too narrow, by our tests."], "caution": "Some of these results are doubtful; see the notes after them.", "structure": {"cell": {"a": 5.587, "b": 5.423, "c": 7.163}, "sites": [["Mo", "4a", 0.0834, 0.006, 0], ["O", "4a", 0.0083, 0.9309, 0.2479], ["O", "4a", 0.1987, 0.2867, 0.4594], ["O", "4a", 0.2488, 0.271, 0.0362]], "relaxed_in": "r²SCAN", "starting_structure": "a calculated one from the Materials Project"}, "values": {"infrared_active_lines": 33, "strongest_line_cm-1": 544, "its_intensity_km_per_mol": 2163, "total_intensity_km_per_mol": 8481, "highest_polar_longitudinal_frequency_cm-1": 1029, "lines": [{"frequency_cm-1": 59, "symmetry": "A1 (∥ c)", "relative_intensity": 0, "raman_active": true, "kinetic_energy": "O 88%"}, {"frequency_cm-1": 70, "symmetry": "A2", "relative_intensity": null, "raman_active": true, "kinetic_energy": "Mo 66%, O 34%"}, {"frequency_cm-1": 77, "symmetry": "B1 (∥ a)", "relative_intensity": 0, "raman_active": true, "kinetic_energy": "O 93%"}, {"frequency_cm-1": 90, "symmetry": "A2", "relative_intensity": null, "raman_active": true, "kinetic_energy": "O 63%, Mo 37%"}, {"frequency_cm-1": 105, "symmetry": "A2", "relative_intensity": null, "raman_active": true, "kinetic_energy": "Mo 61%, O 39%"}, {"frequency_cm-1": 130, "symmetry": "A1 (∥ c)", "relative_intensity": 12, "raman_active": true, "kinetic_energy": "Mo 63%, O 37%"}, {"frequency_cm-1": 141, "symmetry": "A1 (∥ c)", "relative_intensity": 83, "raman_active": true, "kinetic_energy": "O 66%, Mo 34%"}, {"frequency_cm-1": 178, "symmetry": "A1 (∥ c)", "relative_intensity": 6, "raman_active": true, "kinetic_energy": "O 81%, Mo 19%"}, {"frequency_cm-1": 180, "symmetry": "B1 (∥ a)", "relative_intensity": 0, "raman_active": true, "kinetic_energy": "Mo 65%, O 35%"}, {"frequency_cm-1": 205, "symmetry": "B2 (∥ b)", "relative_intensity": 0, "raman_active": true, "kinetic_energy": "O 51%, Mo 49%"}, {"frequency_cm-1": 217, "symmetry": "A1 (∥ c)", "relative_intensity": 21, "raman_active": true, "kinetic_energy": "Mo 53%, O 47%"}, {"frequency_cm-1": 234, "symmetry": "B2 (∥ b)", "relative_intensity": 0, "raman_active": true, "kinetic_energy": "O 74%, Mo 26%"}, {"frequency_cm-1": 246, "symmetry": "B1 (∥ a)", "relative_intensity": 0, "raman_active": true, "kinetic_energy": "O 62%, Mo 38%"}, {"frequency_cm-1": 265, "symmetry": "A2", "relative_intensity": null, "raman_active": true, "kinetic_energy": "O 76%, Mo 24%"}, {"frequency_cm-1": 268, "symmetry": "B1 (∥ a)", "relative_intensity": 2, "raman_active": true, "kinetic_energy": "O 96%"}, {"frequency_cm-1": 274, "symmetry": "A2", "relative_intensity": null, "raman_active": true, "kinetic_energy": "O 81%, Mo 19%"}, {"frequency_cm-1": 279, "symmetry": "B2 (∥ b)", "relative_intensity": 2, "raman_active": true, "kinetic_energy": "O 83%, Mo 17%"}, {"frequency_cm-1": 283, "symmetry": "B2 (∥ b)", "relative_intensity": 2, "raman_active": true, "kinetic_energy": "O 86%"}, {"frequency_cm-1": 298, "symmetry": "A2", "relative_intensity": null, "raman_active": true, "kinetic_energy": "O 57%, Mo 43%"}, {"frequency_cm-1": 307, "symmetry": "A1 (∥ c)", "relative_intensity": 4, "raman_active": true, "kinetic_energy": "O 97%"}, {"frequency_cm-1": 311, "symmetry": "B2 (∥ b)", "relative_intensity": 0, "raman_active": true, "kinetic_energy": "O 96%"}, {"frequency_cm-1": 319, "symmetry": "B1 (∥ a)", "relative_intensity": 0, "raman_active": true, "kinetic_energy": "O 100%"}, {"frequency_cm-1": 344, "symmetry": "B1 (∥ a)", "relative_intensity": 0, "raman_active": true, "kinetic_energy": "O 95%"}, {"frequency_cm-1": 349, "symmetry": "A1 (∥ c)", "relative_intensity": 0, "raman_active": true, "kinetic_energy": "O 79%, Mo 21%"}, {"frequency_cm-1": 354, "symmetry": "B2 (∥ b)", "relative_intensity": 3, "raman_active": true, "kinetic_energy": "O 78%, Mo 22%"}, {"frequency_cm-1": 355, "symmetry": "B1 (∥ a)", "relative_intensity": 9, "raman_active": true, "kinetic_energy": "O 79%, Mo 21%"}, {"frequency_cm-1": 359, "symmetry": "A2", "relative_intensity": null, "raman_active": true, "kinetic_energy": "O 82%, Mo 18%"}, {"frequency_cm-1": 398, "symmetry": "B2 (∥ b)", "relative_intensity": 0, "raman_active": true, "kinetic_energy": "O 92%"}, {"frequency_cm-1": 409, "symmetry": "A2", "relative_intensity": null, "raman_active": true, "kinetic_energy": "O 90%"}, {"frequency_cm-1": 418, "symmetry": "A2", "relative_intensity": null, "raman_active": true, "kinetic_energy": "O 98%"}, {"frequency_cm-1": 424, "symmetry": "A1 (∥ c)", "relative_intensity": 0, "raman_active": true, "kinetic_energy": "O 100%"}, {"frequency_cm-1": 447, "symmetry": "B2 (∥ b)", "relative_intensity": 5, "raman_active": true, "kinetic_energy": "Mo 63%, O 37%"}, {"frequency_cm-1": 491, "symmetry": "B1 (∥ a)", "relative_intensity": 0, "raman_active": true, "kinetic_energy": "Mo 65%, O 35%"}, {"frequency_cm-1": 499, "symmetry": "A2", "relative_intensity": null, "raman_active": true, "kinetic_energy": "O 99%", "motion": "stretches Mo–O"}, {"frequency_cm-1": 544, "symmetry": "A1 (∥ c)", "relative_intensity": 100, "raman_active": true, "kinetic_energy": "O 100%", "motion": "stretches Mo–O"}, {"frequency_cm-1": 757, "symmetry": "B2 (∥ b)", "relative_intensity": 4, "raman_active": true, "kinetic_energy": "O 85%, Mo 15%", "motion": "stretches Mo–O"}, {"frequency_cm-1": 769, "symmetry": "A2", "relative_intensity": null, "raman_active": true, "kinetic_energy": "O 88%", "motion": "stretches Mo–O"}, {"frequency_cm-1": 770, "symmetry": "B2 (∥ b)", "relative_intensity": 84, "raman_active": true, "kinetic_energy": "O 88%", "motion": "stretches Mo–O"}, {"frequency_cm-1": 840, "symmetry": "B1 (∥ a)", "relative_intensity": 52, "raman_active": true, "kinetic_energy": "O 91%", "motion": "stretches Mo–O"}, {"frequency_cm-1": 859, "symmetry": "A1 (∥ c)", "relative_intensity": 0, "raman_active": true, "kinetic_energy": "O 91%", "motion": "stretches Mo–O"}, {"frequency_cm-1": 904, "symmetry": "A1 (∥ c)", "relative_intensity": 0, "raman_active": true, "kinetic_energy": "O 81%, Mo 19%", "motion": "stretches Mo–O"}, {"frequency_cm-1": 912, "symmetry": "B1 (∥ a)", "relative_intensity": 0, "raman_active": true, "kinetic_energy": "O 80%, Mo 20%", "motion": "stretches Mo–O"}, {"frequency_cm-1": 940, "symmetry": "B1 (∥ a)", "relative_intensity": 0, "raman_active": true, "kinetic_energy": "O 100%", "motion": "stretches Mo–O"}, {"frequency_cm-1": 1015, "symmetry": "A2", "relative_intensity": null, "raman_active": true, "kinetic_energy": "O 93%", "motion": "stretches Mo–O"}, {"frequency_cm-1": 1029, "symmetry": "B2 (∥ b)", "relative_intensity": 0, "raman_active": true, "kinetic_energy": "O 97%", "motion": "stretches Mo–O"}]}, "ground_state": {"method": "r²SCAN", "program": "dft", "energy_above_hull_meV_per_atom": 0, "magnetic_order": "none"}, "notes_on_the_results": {"notes": ["The second strongest line, at 770 cm⁻¹, is 84% as strong as the strongest, so a small error could make them change places.", "The Born charges, as means over directions and each element's atoms, are 7.50 for Mo and −2.50 for O. A line's dipole needn't follow from the mean Born charges, since their principal values run from 5.59 to 9.94 for Mo and from −7.88 to −0.70 for O.", "The remaining notes are on the crystal's structure and ground state.", "The crystal's relaxation began in space group Pc with 16 atoms in the primitive cell, and ended within 0.03 Å of the higher symmetry of space group Pna2_1."]}, "run_times": {"this_property": ["r²SCAN DFPT Γ-point phonons, permittivity and Born charges with their ground state (16 atoms, 72 k-points, further k-points of its own for the field's response): 53 s on 16 vCPUs (AMD EPYC).", "r²SCAN DFPT Γ-point phonons with their ground state (16 atoms, 280 k-points): 2.0 min on 16 vCPUs (AMD EPYC).", "Together these used 47 vCPU-minutes."]}}